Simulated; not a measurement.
{"formula": "Rb2S5", "space_group": "P2_12_12_1", "property": "orbital make-up of the electronic states", "method": {"name": "r²SCAN+rVV10, with Löwdin's projections of the states", "program": "our DFT code", "known_error": "In our tests on 61 crystals, our DFT code and VASP agreed within 0.05 eV on a centre and 1 point on a share nine times in ten, but another choice of orbitals often changes a share by 10 to 60% of itself, and typically moves a centre by 0.1 eV, or by 0.3 for an early metal's d and 0.7 for a metal's p."}, "notes": ["Our DFT code projects the states on free atoms' orbitals, made orthogonal by Löwdin's method, and our own script averages over energy, so counts and shares are approximate.", "A shell's centre is the mean energy of the middle 80% of its filled states, over all its element's atoms, and its marks are the means around their 10% and 90% points. Its count includes its share of the bonds, so a formally empty shell has one too.", "Energies are from the valence-band top, and states are counted down to −17 eV. A shell may have gaps between its marks, so its centre is a mean and needn't be a level. Weight in a distant band can pull a mark far out, and the centre too.", "The shares of the highest filled and the lowest empty state are means over any states that are degenerate with them. Those within 0.3 eV can differ, since a flatter band nearby can outweigh that state.", "The rest of the states lies in shells that aren't named, such as most elements' outer s, or in no orbital, as between the atoms. Most metals' empty p shells aren't projected on, so their neighbours' counts and shares take in part of that weight.", "These states are calculated without spin–orbit coupling, which would split Rb 4p.", "The remaining notes are on the crystal's structure and ground state.", "The gap in r²SCAN+rVV10 is typically 20 to 30% too narrow, by our tests."], "caution": "The crystal's structure or ground state is in some doubt; see the notes after the results.", "structure": {"cell": {"a": 6.55, "b": 6.832, "c": 17.377}, "sites": [["Rb", "4a", 0.0782, 0.2528, 0.1609], ["Rb", "4a", 0.1113, 0.419, 0.5151], ["S", "4a", 0.0499, 0.7564, 0.1574], ["S", "4a", 0.0584, 0.6123, 0.8043], ["S", "4a", 0.071, 0.3705, 0.8771], ["S", "4a", 0.0883, 0.9211, 0.5233], ["S", "4a", 0.2499, 0.8287, 0.8487]], "relaxed_in": "r²SCAN+rVV10", "starting_structure": "a calculated one from the Materials Project"}, "values": {"filled_shells": {"Rb 4p": {"electrons_per_atom": 6.0, "centre_eV": -10.58, "lower_mark_eV": -10.8, "upper_mark_eV": -10.4}, "S 3p": {"electrons_per_atom": 4.4, "centre_eV": -3.11, "lower_mark_eV": -8.4, "upper_mark_eV": -0.3}}, "shares_within_0.3_eV_of_the_valence_band_top_percent": {"S 3p": 96, "the rest": 4}, "shares_within_0.3_eV_of_the_conduction_band_bottom_percent": {"S 3p": 73, "the rest": 27}, "shares_of_the_highest_filled_state_percent": {"S 3p": 96, "the rest": 4}, "shares_of_the_lowest_empty_state_percent": {"S 3p": 70, "the rest": 30}}, "ground_state": {"method": "r²SCAN+rVV10", "program": "our DFT code", "energy_above_hull_meV_per_atom": 0, "magnetic_order": "none"}, "notes_on_the_results": {"notes": ["The highest energy at which Rb 4p holds most of the states is −10.25 eV, and the next band begins 0.55 eV above that.", "The remaining notes are on the crystal's structure and ground state.", "The crystal's relaxation moved far from the starting structure.", "Learned potentials relaxed some other structures of this formula and put them higher, and DFT didn't calculate them, so one may still be lower."]}, "run_times": {"this_property": ["Our DFT code, r²SCAN+rVV10 single point with density of states (28 atoms, 48 k-points, 288-point k-mesh for the density of states): 2.5 min on 16 vCPUs (AMD EPYC)."]}}